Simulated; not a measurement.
{"formula": "LiPaVO5", "space_group": "C2/c", "property": "electric field gradients and quadrupole couplings", "method": {"name": "r²SCAN", "program": "dft", "known_error": "In our tests on 74 crystals, none a known magnet or with a U, 83 quadrupole couplings lay typically 10% from the measured ones, but small ones can be far off, and in four salts with nearly degenerate d orbitals Fe's Mössbauer splittings were mostly 1.6 to 3 times too large."}, "notes": ["The gradients are for atoms at rest. Vzz is the tensor's principal value of largest size. A coupling is the size of eQVzz/h, for the isotope's tabulated quadrupole moment Q (Stone, IAEA, INDC(NDS)-0833, 2021). A site's number counts its element's sites in the structure's order.", "Spin–orbit coupling is left out, which can move the gradients at and beside Pa. In our tests it moved some heavy elements' by next to nothing, and Bi's in Bi₂Se₃ by over half.", "The gradients are those of the magnetic state, whose order, uneven filling of the orbitals or slight distortion can give a site a gradient or an asymmetry that the structure's symmetry forbids. Where it makes a site's atoms differ, the largest is given. An NQR line leaves out the hyperfine field of that order, which would split it.", "The remaining notes are on the crystal's structure and ground state.", "Few compounds of Pa have been made, so a missing competing phase is likelier than usual.", "r²SCAN can choose the wrong magnetic order, or give one to a crystal that really has none."], "caution": "Some of these results are doubtful; see the notes after them.", "structure": {"cell": {"a": 8.289, "b": 8.486, "c": 8.085, "beta": 121.85}, "sites": [["Li", "4e", 0, 0.3184, 0.25], ["Pa", "4a", 0, 0, 0], ["V", "4e", 0, 0.6338, 0.25], ["O", "4e", 0, 0.0887, 0.25], ["O", "8f", 0.0034, 0.2489, 0.9321], ["O", "8f", 0.1891, 0.4934, 0.3345]], "relaxed_in": "r²SCAN", "starting_structure": "a calculated one from the Alexandria database"}, "values": {"sites": {"Li": {"Vzz_1e21_V_per_m2": 0.2, "asymmetry": 0.89, "isotope": "7Li", "quadrupole_coupling_size_MHz": 0.194, "highest_NQR_line_MHz": 0.109}, "Pa": {"Vzz_1e21_V_per_m2": null}, "V": {"Vzz_1e21_V_per_m2": 7.81, "asymmetry": 0.2, "Vzz_axis": "at 55° to its shortest bond (to O)", "isotope": "51V", "quadrupole_coupling_size_MHz": 9.83, "highest_NQR_line_MHz": 2.1}, "O1": {"Vzz_1e21_V_per_m2": -0.97, "asymmetry": 0.13, "isotope": "17O", "quadrupole_coupling_size_MHz": 0.601, "highest_NQR_line_MHz": 0.18}, "O2": {"Vzz_1e21_V_per_m2": -1.77, "asymmetry": 0.98, "isotope": "17O", "quadrupole_coupling_size_MHz": 1.1, "highest_NQR_line_MHz": 0.291}, "O3": {"Vzz_1e21_V_per_m2": 2.51, "asymmetry": 0.77, "isotope": "17O", "quadrupole_coupling_size_MHz": 1.55, "highest_NQR_line_MHz": 0.427}}}, "ground_state": {"method": "r²SCAN", "program": "dft", "energy_above_hull_meV_per_atom": 118, "magnetic_order": "ferromagnetic"}, "notes_on_the_results": {"notes": ["In 10²¹ V/m², Vzz comes out as +19.1 (asymmetry 0.89) at Pa. That isn't given as a value, since the f shell may be partly filled, and this calculation can't be relied on for which of its orbitals are filled.", "By Löwdin's projections, V's d orbitals hold 3.27 electrons, and dxy + dx²−y² − (dxz + dyz)/2 − dz² is +0.50, with z along the axis of Vzz. These counts move charge from anions to cations, so they compare only between sites with like neighbours, and to about 0.03 electron. A positive imbalance makes Vzz more positive, but uneven p orbitals, which aren't counted, often outweigh it.", "Where the asymmetry is near 1, Vzz's sign and axis say little.", "The remaining notes are on the crystal's structure and ground state.", "Without a U, the gap in r²SCAN of a compound with moments on an open d shell can be several times too narrow."]}, "run_times": {"this_property": ["r²SCAN single point with electric field gradients (16 atoms, 288 k-points, spin-polarised): 68 s on 16 vCPUs (Intel Xeon).", "r²SCAN single point (16 atoms, 288 k-points, spin-polarised): 2.1 min on 16 vCPUs (Intel Xeon).", "Together these used 52 vCPU-minutes."]}}